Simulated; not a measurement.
{"formula": "Ag2MnGeTe4", "space_group": "Pmn2_1", "property": "effective masses", "method": {"name": "r²SCAN+rVV10 without spin–orbit coupling or phonons, as the bare bands' conductivity masses, averaged over each edge's carriers at 300 K", "program": "The DFT code and BoltzTraP2 26.3.1", "known_error": "We have no test on magnets, whose masses depend strongly on the functional."}, "notes": ["A carrier's mass is the harmonic mean over directions.", "The distance to the next band is the least at one k-point, among the states within 0.1 eV of the edge.", "The masses are averaged over magnetic domains.", "Spin–orbit coupling on its heavy atoms can change the masses markedly.", "The moments are held in their order, which a real crystal may have lost at 300 K. Another order, even of nearly the same energy, can halve or double a heavy mass.", "The remaining notes are on the crystal's structure and ground state.", "Without a U, the gap in r²SCAN+rVV10 of a compound with moments on an open d shell can be several times too narrow.", "r²SCAN+rVV10 can choose the wrong magnetic order, or give one to a crystal that really has none."], "caution": "Some of these results are doubtful; see the notes after them.", "values": {"electron_mass_mₑ": 0.58, "electron_masses_by_direction_mₑ": {"along a": 0.41, "along c": 0.5, "along b": 1.3}, "electron_density_of_states_mass_mₑ": 1.1, "effective_density_of_conduction_states_at_300_K_per_cm3": 2.8e+19, "distance_to_the_next_conduction_band_of_its_spin_eV": 0.0, "hole_mass_mₑ": 0.66, "hole_masses_by_direction_mₑ": {"along a": 0.28, "along c": 1.8, "along b": 2.3}, "hole_density_of_states_mass_mₑ": 1.0, "effective_density_of_valence_states_at_300_K_per_cm3": 2.6e+19, "distance_to_the_next_valence_band_of_its_spin_eV": 0.13}, "structure": {"cell": {"a": 8.718, "b": 7.702, "c": 7.315}, "sites": [["Ag", "4b", 0.2451, 0.1793, 0], ["Mn", "2a", 0, 0.3468, 0.4777], ["Ge", "2a", 0, 0.6669, 0.984], ["Te", "2a", 0, 0.3556, 0.8507], ["Te", "2a", 0, 0.6714, 0.3403], ["Te", "4b", 0.243, 0.8368, 0.874]], "relaxed_in": "r²SCAN+rVV10", "starting_structure": "a calculated one from the Alexandria database"}, "ground_state": {"method": "r²SCAN+rVV10", "program": "dft", "energy_above_hull_meV_per_atom": 31, "magnetic_order": "antiferromagnetic"}, "notes_on_the_results": {"notes": ["The gap of these bands, 0.49 eV, is well under HSE06's, 0.96, so a light band's mass is probably too light.", "The real crystal may be a metal, without these band edges.", "The magnetic cell is twice as large as the crystal's primitive cell. That folds the bands, so the next band can be the same one, brought from another wavevector.", "The remaining notes are on the crystal's structure and ground state.", "The ground state's band edges weren't searched for again with spin–orbit coupling, so its gap with that may be too wide."]}, "run_times": {"this_property": ["r²SCAN+rVV10 single point with band energies, 11 runs (32 atoms, 48 k-points, spin-polarised): from 59 s (bands at 1 k-point) to 13 min (bands at 126 k-points) on 16 vCPUs, summing to 72 min.", "BoltzTraP2, band interpolation and Boltzmann transport (32 atoms, 16 bands, 651 irreducible k-points): 13 s on 4 vCPUs (AMD EPYC).", "Together these used 19 vCPU-hours."]}}